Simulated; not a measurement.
{"step": "COH* → CO* + H*", "face": "W(110)", "about": "Part of a network of reactions for the thermal atomic layer deposition of W on itself. The slab was cut from the crystal at rev-vdW-DF2's lattice (a = 3.172 Å), and is 6.7 Å thick, with its lowest 50% of atoms held. In rev-vdW-DF2's tests of this slab with Cl, CO and an adatom, a finer k-mesh than the energies' moved an energy of adsorption by up to 0.04 eV (2.1%), a wider cell (where the site was the same) by 0.010 eV (0.5%), and more held layers by 0.02 eV (0.8%), where the percentages are of those energies' mean size.", "method": "Plane-wave PAW DFT in our DFT code. rev-vdW-DF2 made the structures and vibrations, from starts that learned potentials proposed, and r²SCAN+rVV10, optB88-vdW and RPBE are single points on those structures. optB88-vdW is close kin to rev-vdW-DF2, so their agreement shows little, and RPBE has no dispersion, so it binds large fragments too weakly. A star marks what is adsorbed. Each fragment is alone in its cell on a clean face, where a film that grows is crowded and rough. Energies are electronic, with no zero-point energy unless they say so. The slab is W64, with its lowest 32 atoms held, in a cell of 1.14 nm² by 22.5 Å, with a dipole correction. Its k-mesh is 3×3 for structures and 3×3 for energies, which are extrapolated from a Gaussian smearing of 0.2 eV. Each energy had a search for lower electronic states. rev-vdW-DF2's also tested for a magnet, and the other methods have spin only where it found one. Wavenumbers are with the slab held still, so by the reduced mass the stretch of a bond to one of its atoms is too low, by up to about half where that atom is much the lighter. Reactants and products are each at their lowest found, and apart, from runs that aren't among those timed here. Atoms count as bonded within 1.22 times the sum of their covalent radii plus 0.1 Å, and hollows of different stacking aren't told apart.", "search": "The learned potential PET-MAD began 18 scans and 40 guesses with the bonds half made, and refined the lowest, which it also tried at 24 other places. Another learned potential climbed from 32 copies of the lowest tops. DFT tried 2 of the lowest paths, and a lower one may exist. Moves between sites and conformers are taken to be faster than the step. One calculator jumped between all these structures, which is the likely cause of any warning on its trajectory's energy.", "known_errors": ["Against 15 barriers of small molecules on Ru, Rh, Ir and NiAl, derived from measurements (three are those of functionals that match molecular beams, one of them RPBE), the mean absolute error was 0.41 eV (46% of the mean size) in rev-vdW-DF2, 0.50 (55%) in r²SCAN+rVV10, 0.35 (39%) in optB88-vdW and 0.16 (18%) in RPBE. On average rev-vdW-DF2 put the 7 from the gas 0.56 eV (77%) too low, the 5 splittings on the surface 0.29 eV (31%) too low and the 3 recombinations 0.28 eV (22%) too high. In rev-vdW-DF2, 29 differences between them of over 0.2 eV (0.87 on average) were 58% off, and 86% had the right sign. So rev-vdW-DF2 missed our pass mark (0.2 eV and 25%, with differences under 50% off and 85% right in sign). RPBE met it. Trends between faces are barely tested. No measured case had a halogen, a precursor or a large ligand, or was on Mo or a silicide.", "A random 162 steps were searched again on PET-MAD alone, about three times as hard and from another seed. In rev-vdW-DF2 its top was over 0.1 eV lower (about 14% of a typical barrier) in 24, and that much higher in 11. Only 10 of the lower ones were converged saddles that lead to the products, and those were at most 0.5 eV lower.", "As a test of the program alone, VASP made r²SCAN+rVV10 single points on the same structures for 1099 steps of smaller fragments without spin. Its barriers differed from our DFT code's by a mean 0.004 eV (0.6% of their mean size), and by at most 0.03."], "outcome": "The top is a saddle that was converged on DFT's forces, with a negative curvature along its mode. DFT relaxations from its two sides gave the structures before and after it. Those could stop at 0.05 eV/Å, so either may be a shelf and no true minimum.", "top_above_the_reactants_eV": {"rev-vdW-DF2": 0.99, "r²SCAN+rVV10": 1.03, "optB88-vdW": 1.03, "RPBE": 1.09, "range": "0.10 eV, 10% of their mean size (0.04 eV without RPBE)"}, "reaction_energy_eV": {"rev-vdW-DF2": -0.69, "r²SCAN+rVV10": -0.82, "optB88-vdW": -0.7, "RPBE": -0.63, "range": "0.19 eV, 27% of their mean size (0.13 eV without RPBE)", "signs": "agree"}, "rates": {"about": "By transition-state theory, at kT/h over the highest in free energy of the top and the two sides, with no tunnelling, diffusion or count of equivalent paths. Where two fragments meet, a constant is per site, and is to be multiplied by both coverages. The adsorbate's atoms vibrate harmonically on a rigid slab, with imaginary modes and those under 50 cm⁻¹ raised to that, which understates the entropy of what is loosely bound.", "°C": [200, 300, 400], "forward": {"rev-vdW-DF2_zero_point_change_to_the_top_eV": -0.18, "rev-vdW-DF2_prefactor_over_the_top_at_300_°C_per_s": "6.8e+12", "log10_rate_constant_per_s": {"rev-vdW-DF2": [4.2, 5.7, 6.8], "r²SCAN+rVV10": [3.8, 5.4, 6.6], "optB88-vdW": [3.7, 5.4, 6.5], "RPBE": [3.2, 4.9, 6.1], "range": [1.0, 0.8, 0.7], "range_without_RPBE": [0.5, 0.3, 0.3]}}, "backward": {"rev-vdW-DF2_zero_point_change_to_the_top_eV": -0.06, "rev-vdW-DF2_prefactor_over_the_top_at_300_°C_per_s": "1.1e+13", "log10_rate_constant_per_s": {"rev-vdW-DF2": [-4.3, -1.2, 1.0], "r²SCAN+rVV10": [-6.1, -2.7, -0.3], "optB88-vdW": [-4.8, -1.6, 0.6], "RPBE": [-4.7, -1.5, 0.7], "range": [1.8, 1.5, 1.3], "range_without_RPBE": [1.8, 1.5, 1.3]}}}, "in_rev-vdW-DF2": {"apart": {"COH*": "C to 4 W", "CO*": "C to 2 W; O to 1 W", "H*": "H to 3 W"}, "along_the_path": {"before": {"eV_against_the_top_on_the_structures_mesh": -0.98, "parting_O2–H3_Å": 0.98, "bonded": "C to 4 W"}, "top": {"eV_against_the_top_on_the_structures_mesh": 0.0, "parting_O2–H3_Å": 1.26, "bonded": "C to 3 W; O to 1 W; H to 1 W"}, "after": {"eV_against_the_top_on_the_structures_mesh": -1.6, "parting_O2–H3_Å": 2.82, "bonded": "C to 3 W; O to 1 W; H to 3 W"}}, "at_the_top": {"bonds_to_the_slab_Å": {"C1–W(s)": [2.01, 2.22, 2.4], "O2–W(s)": [2.45], "H3–W(s)": [2.07]}, "own_bonds_Å": {"C1–O2": 1.32, "O2–H3": 1.26}, "bader_charge_e": -1.03, "bader_charges_e": {"C1": -0.21, "O2": -1.0, "H3": 0.18}, "work_function_eV": {"clean": 5.02, "with_it": 5.12}, "d_band_centre_of_the_bonded_atoms_when_clean_eV": 0.0, "largest_move_of_a_slab_atom_Å": 0.08, "wavenumbers_cm-1": "1489i 114 177 264 370 438 657 1220 1376", "structure_Å": "C1 0.00 0.00 1.39; O2 -0.67 -0.70 2.29; H3 -1.73 -1.05 1.73; W(s) 1.12 1.03 0.08; W(s) -1.63 1.09 0.01; W(s) -0.71 -1.60 0.02"}}, "run_times": ["a search for a fragment's poses with the learned potential PET-MAD (67 atoms): 151 s on 16 vCPUs (Intel Xeon).", "a search for a step's saddles with the learned potential PET-MAD (67 atoms): 485 s on 16 vCPUs (AMD EPYC).", "rev-vdW-DF2 search for a saddle and its ends in our DFT code, with the learned potential PET-MAD choosing the steps (67 atoms): 1,803 s on 16 vCPUs (Intel Xeon).", "rev-vdW-DF2 relaxation of a slab in our DFT code (64 atoms): 78 s on 16 vCPUs (Intel Xeon).", "rev-vdW-DF2 single point on a slab in our DFT code, with a search for lower electronic states, 3 runs (64 to 67 atoms): 35 to 926 s each on 16 vCPUs (AMD EPYC, Intel Xeon).", "r²SCAN+rVV10 single point on a slab in our DFT code, with a search for lower electronic states, 2 runs (64 to 67 atoms): 144 to 196 s each on 16 vCPUs (AMD EPYC, Intel Xeon).", "optB88-vdW single point on a slab in our DFT code, with a search for lower electronic states, 2 runs (64 to 67 atoms): 50 to 75 s each on 16 vCPUs (AMD EPYC).", "RPBE single point on a slab in our DFT code, with a search for lower electronic states, 2 runs (64 to 67 atoms): 32 to 36 s each on 16 vCPUs (AMD EPYC).", "searches for saddles and their ends with a learned potential, and not DFT (67 atoms): 5 s on one shared H100.", "rev-vdW-DF2 force constants of an adsorbate by finite differences in our DFT code (67 atoms): 603 s on 16 vCPUs (Intel Xeon)."]}